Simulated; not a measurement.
{"formula": "Ag4(SO4)Te", "space_group": "P2_13", "property": "pair of antisites", "of": {"defect": "Ag and Te on each other's sites", "charge": 0}, "method": {"name": "r²SCAN supercell, relaxed in a fixed cell", "program": "dft", "known_error": "It wasn't checked against measurement; in our tests larger cells changed it by up to 0.52 eV, and may change it by more where the two atoms aren't neighbours or leave their sites."}, "notes": ["Only the neutral defect was calculated, though in a crystal with a gap a charged one may cost less.", "An element's sites are numbered in the order in which the structure lists them.", "The values leave out spin–orbit coupling.", "The remaining notes are on the crystal's structure and ground state.", "r²SCAN puts Cu's and Ag's filled d levels too high, so such a compound's gap is typically 0.8 to 1.5 eV too narrow, and can close."], "caution": "The crystal's structure or ground state is in some doubt; see the notes after the results.", "values": {"energy_to_exchange_two_nearby_atoms_eV": null}, "structure": {"cell": {"a": 8.741}, "sites": [["Ag", "4a", -0.0093, -0.0093, -0.0093], ["Ag", "12b", 0.0256, 0.0976, 0.2919], ["Te", "4a", 0.6791, 0.6791, 0.6791], ["S", "4a", 0.3737, 0.3737, 0.3737], ["O", "4a", 0.2769, 0.2769, 0.2769], ["O", "12b", 0.0395, 0.5127, 0.7799]], "relaxed_in": "r²SCAN", "starting_structure": "a calculated one from the Materials Project"}, "ground_state": {"method": "r²SCAN", "program": "dft", "energy_above_hull_meV_per_atom": 0, "magnetic_order": "none"}, "notes_on_the_results": {"notes": ["Its energy isn't settled. Of the 33 atoms over 5.1 Å away, it moves 1 by more than the 0.5 Å that is allowed. The largest such move is O's 0.57 Å, so the supercell may be too small for it, or the crystal unstable. A pair that lies 0.05 eV above the cheapest fails a check. Of the 24 atoms over 5.1 Å away, it moves 1 by more than the 0.5 Å that is allowed. The largest such move is O's 0.58 Å, so the supercell may be too small for it, or the crystal unstable. In a supercell of 80 atoms that repeats every 12.4 Å, the calculation gave 2.63 eV for the exchange of Ag2–Te (2.83 Å). A lone swap's energy in this crystal may be very different, so nothing here counts as a value. Ag1–Te (3.64 Å) and Ag2–Te (2.78 Å) don't count, since on relaxing one of the two atoms goes back to its own site. But the exchange of Ag1–Te (3.64 Å) then leaves another defect, with an atom of Ag 2.9 Å from the nearest Ag site. That takes only about 0.6 eV, on the relaxation's k-points and with no further check, so the crystal may disorder more easily than its swap suggests.", "The remaining notes are on the crystal's structure and ground state.", "The crystal's relaxation moved far from the starting structure."]}, "run_times": {"this_property": ["The learned potential PET-OMat, relaxations of a supercell with an antisite pair, 2 runs (80 atoms, 3 defect positions): 2.8 to 3.5 min each on 16 vCPUs (AMD EPYC).", "r²SCAN relaxation in a fixed cell, 8 runs (80 atoms, 2×2×2 k-mesh): from 44 s (7 steps) to 3.1 min (22 steps) on 16 vCPUs (AMD EPYC), summing to 14 min.", "r²SCAN single point, 14 runs (80 atoms): from 49 s to 1.7 min (both of those: 2×2×2 k-mesh, spin-polarised) on 16 vCPUs (AMD EPYC), summing to 16 min.", "r²SCAN single point, 2 runs (40 atoms): 22 s (16 k-points) and 32 s (32 k-points) on 4 vCPUs (Intel Xeon 6975P-C).", "Together these used 9.7 vCPU-hours.", "Its runs, timed or not, include those on the perfect crystal."]}}